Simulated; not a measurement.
{"formula": "Y5Ga2Al", "space_group": "I4/mcm", "property": "Bader charges", "method": {"name": "r²SCAN, with Bader's analysis of the density", "program": "our DFT code", "known_error": "In our tests on over 100 crystals, our DFT code's and VASP's mean charges of an element differed by 0.01 e in the median, and by about 0.3 e at most, in perchlorates, where our DFT code's match a calculation with all the electrons."}, "notes": ["Sites are numbered by element in the order of the structure's list, and are given only where an element's atoms differ by 0.05 e or more.", "A Bader charge is not an oxidation state: in a salt it's usually smaller, and in an alloy it also counts how the atoms share the space.", "Our own script averages the atoms' charges, and gives any maximum of the density on a bond between two like atoms of a non-metal or metalloid to those atoms.", "Electrons between the atoms, as in an electride, count as an atom's unless the density has a maximum there."], "caution": "The crystal's structure or ground state is in some doubt; see the notes after the results.", "structure": {"cell": {"a": 7.705, "c": 14.249}, "sites": [["Y", "4c", 0, 0, 0], ["Y", "16l", 0.1697, 0.6697, 0.1449], ["Ga", "8h", 0.3783, 0.8783, 0], ["Al", "4a", 0, 0, 0.25]], "relaxed_in": "r²SCAN", "starting_structure": "a calculated one from the Alexandria database"}, "values": {"mean_charges_e": {"Y": 1.37, "Ga": -2.07, "Al": -2.66}, "charges_of_unlike_sites_e": {"Y1": 1.44, "Y2": 1.35}, "mean_basin_volumes_Å3": {"Y": 20.1, "Ga": 32.8, "Al": 44.7}, "electrons_outside_the_atoms_per_formula_unit": 0.04}, "ground_state": {"method": "r²SCAN", "program": "our DFT code", "energy_above_hull_meV_per_atom": 0, "magnetic_order": "ferromagnetic", "kind_of_order_is_decided_in_this_method": false}, "notes_on_the_results": {"notes": ["The density has maxima away from the nuclei, whose 0.04 electrons per formula unit belong to no atom.", "The remaining notes are on the crystal's structure and ground state.", "The magnetic order is undecided, since the lowest states are too close to rank with confidence. DFT often gives a metal weak moments that the real one lacks, so this one's may not be real."]}, "run_times": {"this_property": ["Our DFT code, r²SCAN single point with Bader charges, 2 runs (16 atoms, 245 k-points, spin-polarised): 41 to 63 s each on 16 vCPUs (AMD EPYC)."]}}